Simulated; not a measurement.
{"series": "Selective deposition: CoCp(CO)₂ [dicarbonyl(cyclopentadienyl)cobalt], with no inhibitor, on two surfaces. The first is bare Cu(111), and the second is each member in turn", "what_changes": "the second surface", "about": "These values are gathered from the members' own records, and the series may have further members that aren't given here. A pair of members is compared in the methods that have both. The methods disagree on it if two put it in opposite orders, each by more than any stated margin, and it's otherwise too close to tell if one is within that margin. Signs are counted likewise. A percentage is null where the mean size is within the margin. Agreement between methods doesn't show that they're right.", "quantities": [{"quantity": "the precursor's binding energy on the first clean surface less that on the second, in eV, which is negative where the first binds it more strongly", "methods_and_checks": ["Plane-wave PAW DFT, on periodic slabs. Learned potentials quenched any glass and proposed the poses and paths, and r²SCAN+rVV10 refined the lowest, so it gives the structures, bond lengths and charges. The other functionals' energies are single points on those structures, with hybrids only where the slab has a gap. A lower pose or path may exist, and only a few sorts of first reaction were searched. This method's transition states missed our check against measurements: r²SCAN+rVV10 put 18 of 19, mostly of small molecules on silicon and metals, lower against the gas than experiments do, and was off by 0.38 eV on average (76% of their mean size, or 3.7 decades in a rate at 250 °C), and rev-vdW-DF2 by 0.30 eV (59%). A second check judged r²SCAN+rVV10's mean errors by pass marks that we fixed beforehand. Its measurements are mostly of small molecules, and its desorptions mostly of weakly bound ones, near 200 K. The 55 free-energy barriers to desorption from metals were 22% off, mostly too high, which passes, but is no better than guessing one value for all (rev-vdW-DF2 was 30% off, mostly too low, and misses). Without Au and Ag r²SCAN+rVV10's error is 32%, which would miss. The 31 on bare oxides and graphite were 18% off, which passes (rev-vdW-DF2 was 29% off, and misses). The 20 prefactors of desorption were 1.5 decades off, mostly too high, which only just passes, but is no better than guessing one value for all. The 16 free-energy barriers to a first reaction on metals were 26% off, mostly too low, which misses (rev-vdW-DF2 was 26% off, mostly too low, and misses). The 14 free-energy barriers to a layer's decomposition on metals were 51% off, mostly too high, which misses, and is no better than guessing one value for all (rev-vdW-DF2 was 50% off, and misses). The worst was four times too high, in a perfect layer that left its fragments no free site, and 3 more layers gave no value. The 10 chances that a precursor reacts at a collision were 4.2 decades off, too high in 8, which misses, and is no better than guessing one value for all (rev-vdW-DF2 was 4.0 decades off, too high in 8, and misses). About half of those references are our estimates from the dose that saturates a face, whereas the calculation is for its best site. The 12 chances that H₂ or CH₄ reacts at a collision with a metal were 1.6 decades off, too high in 12, which passes (rev-vdW-DF2 was 1.0 decades off, too high in 10, and passes). The 43 full layers' densities were 27% off, which misses. On metals the outcome was right for 42 of 43 molecules that react on heating, and 18 of 27 that leave whole, which misses. Another 5 of its slowest cases hadn't ended. No rate was checked for a precursor of Mo, Ru or Hf, on a native oxide, or for any precursor on a layer. These are calculated steps on ideal slabs, and no forecast of whether or where a film grows, even where the methods agree. A rule that we built on such steps called 22 of 50 published cases of selective deposition rightly (44%), where always saying “no selectivity” gets 25."], "members": [{"member": "amorphous Al₂O₃ with 7.2 OH per nm²", "note": "Its binding on Cu(111) has these doubts. The single point of the bound molecule has a force of 0.12 eV/Å, where the run that made its structure had 0.03. That run had no spin, and the single point has moments. Its binding on Al₂O₃ has these doubts. One of the face's protons moved to, or well towards, another atom under the bound molecule. The binding includes that, and no barrier to it was searched for.", "r²SCAN+rVV10": -0.41, "rev-vdW-DF2": -0.14, "optB88-vdW": 0.02}, {"member": "amorphous HfO₂ with 6.7 OH per nm²", "note": "Its binding on Cu(111) has these doubts. The single point of the bound molecule has a force of 0.12 eV/Å, where the run that made its structure had 0.03. That run had no spin, and the single point has moments.", "r²SCAN+rVV10": -0.33, "rev-vdW-DF2": -0.12, "optB88-vdW": 0.08}, {"member": "amorphous SiO₂ with 4.1 OH per nm²", "note": "Its binding on Cu(111) has these doubts. The single point of the bound molecule has a force of 0.12 eV/Å, where the run that made its structure had 0.03. That run had no spin, and the single point has moments.", "r²SCAN+rVV10": -0.36, "rev-vdW-DF2": -0.08, "optB88-vdW": 0.18}, {"member": "amorphous Si₃N₄ with 4.3 NH₂ and 4.3 NH per nm²", "note": "Its binding on Cu(111) has these doubts. The single point of the bound molecule has a force of 0.12 eV/Å, where the run that made its structure had 0.03. That run had no spin, and the single point has moments.", "r²SCAN+rVV10": -0.58, "rev-vdW-DF2": -0.26, "optB88-vdW": -0.14}, {"member": "methylated amorphous SiO₂ (a model of SiOCH), with 2.8 Si–CH₃ and 1.4 OH per nm²", "note": "Its binding on Cu(111) has these doubts. The single point of the bound molecule has a force of 0.12 eV/Å, where the run that made its structure had 0.03. That run had no spin, and the single point has moments.", "r²SCAN+rVV10": -0.59, "rev-vdW-DF2": -0.28, "optB88-vdW": -0.01}], "agreement": {"margin": 0.05, "all methods": {"on_each_member's_sign": {"agree": 1, "disagree": 2, "too_close_to_tell": 2}, "on_each_pair's_order": {"agree": 5, "disagree": 0, "too_close_to_tell": 5}}, "rev-vdW-DF2 against r²SCAN+rVV10": {"on_each_member's_sign": {"agree": 5, "disagree": 0}, "on_each_pair's_order": {"agree": 6, "disagree": 0, "too_close_to_tell": 4}, "mean_difference": 0.278, "mean_absolute_difference_as_percent_of_the_mean_size": 61.2, "mean_absolute_difference_in_changes_between_members_as_percent_of_their_mean_size": 35.1}, "optB88-vdW against r²SCAN+rVV10": {"on_each_member's_sign": {"agree": 1, "disagree": 2, "too_close_to_tell": 2}, "on_each_pair's_order": {"agree": 6, "disagree": 0, "too_close_to_tell": 4}, "mean_difference": 0.48, "mean_absolute_difference_as_percent_of_the_mean_size": 105.7, "mean_absolute_difference_in_changes_between_members_as_percent_of_their_mean_size": 60.8}}}]}